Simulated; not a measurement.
{"formula": "CuMgF6", "space_group": "R-3", "property": "dielectric response", "method": {"name": "r²SCAN finite displacements for the vibrations and the Born charges, by forces and Berry phases, and HSE06 perturbation theory for the electronic permittivity, at 0 K, in its magnetic order and averaged over that order's domains", "program": "dft", "known_error": "In our tests of this method on magnetic insulators in which HSE06 gave a value, most of them with a U, the electronic permittivity was typically 5% from the measured one (12 crystals, whose mean errors reached 10%), and the static one typically 7% (15, many measured at room temperature, whose mean errors reached 21%)."}, "notes": ["Perturbation theory here doesn't take r²SCAN with spin, so the electronic permittivity is HSE06's, on the same structure.", "The indices and the reflectance, at normal incidence, hold well below the gap and above the vibrations, and the polarisability is by Clausius and Mossotti's relation. A single permittivity is a mean over directions, and the single index and the reflectance follow from the mean electronic permittivity. The principal indices are listed lowest first, and the birefringence is their spread.", "Tensors have x along a and y in the plane of a and b, and a Born tensor is that of the atom at its site's listed position, with a row for each direction of the field.", "The listed frequencies are harmonic, at Γ and transverse, with each degenerate set given once. Stability away from Γ wasn't calculated.", "The remaining notes are on the crystal's structure and ground state.", "r²SCAN can choose the wrong magnetic order, or give one to a crystal that really has none."], "caution": "Some of these results are doubtful; see the notes after them.", "structure": {"cell": {"a": 4.874, "c": 13.169}, "sites": [["Cu", "3a", 0, 0, 0], ["Mg", "3b", 0, 0, 0.5], ["F", "18f", 0.0201, 0.3714, 0.7469]], "relaxed_in": "r²SCAN", "starting_structure": "a calculated one from the Alexandria database"}, "values": {"static_permittivity": 5.99, "electronic_permittivity": 3.44, "ionic_permittivity": 2.56, "refractive_index": 1.85, "principal_refractive_indices": [1.829, 1.829, 1.904], "birefringence": 0.074, "reflectance_below_the_gap": 0.09, "electronic_polarisability_Å3_per_formula_unit": 9.66, "static_permittivity_tensor": [[5.65, 0, 0], [0, 5.65, 0], [0, 0, 6.68]], "electronic_permittivity_tensor": [[3.35, 0, 0], [0, 3.35, 0], [0, 0, 3.62]], "born_charges_e": [{"site": "Cu", "mean": 2.17, "tensor": [[2.09, 0.39, 0], [-0.39, 2.09, 0], [0, 0, 2.34]]}, {"site": "Mg", "mean": 2.63, "tensor": [[2.48, -1.01, 0], [1.01, 2.48, 0], [0, 0, 2.92]]}, {"site": "F", "mean": -0.8, "tensor": [[-0.88, -0.15, 0.48], [-0.36, -0.64, 0.32], [0.54, 0.24, -0.88]]}], "infrared_active_frequencies_cm-1": [191, 213, 276, 290, 377, 388, 581, 582], "permittivity_that_each_adds": [0.19, 0.35, 0.6, 0.15, 0.3, 0.41, 0.34, 0.21], "other_optical_frequencies_cm-1": [147, 211, 287, 303, 380, 554], "highest_polar_longitudinal_frequency_cm-1": 643}, "ground_state": {"method": "r²SCAN", "program": "dft", "energy_above_hull_meV_per_atom": 86, "magnetic_order": "antiferromagnetic"}, "notes_on_the_results": {"notes": ["Of the 2.56 that the ions add to the mean permittivity, 0.60 comes from the vibration at 276 cm⁻¹ (kinetic energy 41% F, 41% Mg and 18% Cu), 0.41 from that at 388 cm⁻¹ (42% F, 38% Mg and 20% Cu) and 0.35 from that at 213 cm⁻¹ (68% F and 32% Mg). The lowest vibration that adds 0.1 or more is at 191 cm⁻¹ (92% F), and adds 0.19. The polar vibrations' mean frequency, weighted by what each adds and taken over inverse squares, is 296 cm⁻¹.", "The lowest optical vibration's kinetic energy is 100% F, and the highest one's 66% F and 33% Cu.", "Where the gap without exact exchange is narrow or closed, as it is here, HSE06's electronic permittivity can be far off.", "The structure's symmetry forbids piezoelectricity.", "A comparison in PBEsol, with a U of 7 eV on Cu, on the crystal relaxed again, gave no result. In PBEsol+U the least direct gap is only 0.26 eV, under our limit of 0.3 eV, below which the response to a field may not be converged. That relaxation, and any run in PBEsol with phonons or Berry phases, count in this record's times, but not in its values.", "The remaining notes are on the crystal's structure and ground state.", "A distortion to a lower symmetry strains the crystal by up to 3.0% and shifts atoms by up to 0.04 Å, which is averaged out in the structure that is given.", "Without a U, the gap in r²SCAN of a compound with moments on an open d shell can be several times too narrow."]}, "run_times": {"this_property": ["r²SCAN finite-difference Γ-point phonons with their ground state (16 atoms, 224 k-points, spin-polarised): 9.3 min on 16 vCPUs (Intel Xeon).", "r²SCAN single point with Berry-phase polarisation, 25 runs (16 atoms, 280 k-points, spin-polarised): 15 to 54 s each on 16 vCPUs, summing to 14 min.", "HSE06 single point (16 atoms, 48 k-points, spin-polarised): 36 s on 16 vCPUs (Intel Xeon).", "HSE06 DFPT permittivity and Born charges with their ground state (16 atoms, 48 k-points, further k-points of its own for the field's response, spin-polarised): 9.9 min on 32 vCPUs (Intel Xeon).", "PBEsol+U single point, 12 runs (16 atoms, spin-polarised): from 13 s (32 k-points, light settings) to 23 s (60 k-points) on 4 vCPUs (Intel Xeon), summing to 3.6 min.", "PBEsol+U single point, 2 runs (16 atoms, spin-polarised): 10 s (224 k-points) and 11 s (256 k-points) on 16 vCPUs (AMD EPYC).", "PBEsol+U search for the lowest filling of the orbitals, 2 runs (16 atoms, 18 k-points, spin-polarised, light settings): 11 to 49 s each on 4 vCPUs (Intel Xeon).", "PBEsol+U relaxation (16 atoms, 96 k-points, spin-polarised, 8 steps): 21 s on 16 vCPUs (Intel Xeon).", "PBEsol+U single point with band energies, 2 runs (16 atoms, 224 k-points, spin-polarised): 15 s (bands at 336 k-points) and 18 s (bands at 46 k-points) on 16 vCPUs.", "Together these used 12 vCPU-hours."]}}